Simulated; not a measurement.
{"formula": "PbBAsS4", "space_group": "P2_1", "property": "relaxed structure and formation energy", "method": {"name": "r²SCAN+rVV10", "program": "dft", "known_error": "On crystals of molecules or chains in our tests, it missed measured formation enthalpies by 0.07 eV per atom and volumes by 3% on average. Its competing phases and elements may have used any of our builds. Put on one zero, their energies agreed within 0.13 meV per atom in nine of ten, but about one magnetic run in fifty ended in another state."}, "notes": ["A learned potential took the relaxation's first steps, and DFT finished it. No distortion of lower symmetry was looked for, except any that an order of spins or orbitals brings, so the crystal may be unstable against one.", "The values with spin–orbit coupling rest on a further run, with no atom moved. All the others leave it out. In our tests on four compounds of Pb, formation energies lay 0.12 eV per atom below measured enthalpies on average without the coupling, and 0.03 below with it.", "The hull is built from a list of measured and predicted phases of these elements, in the same method. Most of those were relaxed by a learned potential and then loosely by DFT, which in a few left the potential's cell as it was.", "Without spin–orbit coupling, which lowers free atoms of Tl, Pb, Bi and Po, the cohesive energy is too high.", "A label such as S1 counts that element's sites, in the structure's order.", "Our list of phases has no other structure of this formula, so none was compared.", "The gap in r²SCAN+rVV10 is typically 20 to 30% too narrow, by our tests.", "With spin–orbit coupling a gap in r²SCAN+rVV10 is usually too narrow, so it needn't be nearer the real one than the gap without."], "values": {"formation_energy_eV_per_atom": -0.446, "energy_above_hull_meV_per_atom": 12, "cohesive_energy_eV_per_atom": 3.98, "band_gap_eV": 2.17, "gap_is_direct": false, "least_direct_gap_eV": 2.34, "density_g_per_cm3": 4.42, "volume_Å3_per_atom": 22.61, "magnetic_order": "none", "formation_energy_with_spin_orbit_eV_per_atom": -0.414, "band_gap_with_spin_orbit_eV": 1.99, "least_direct_gap_with_spin_orbit_eV": 2.02, "dimensions_of_bonding": 1, "is_polar": true, "nearest_neighbours_Å": {"B–S": 1.78, "As–S": 2.28, "Pb–S": 2.7}, "neighbours": {"Pb": "5 S (3 at 2.70 to 2.87 and 2 at 3.25 to 3.32 Å) [2 more S at 3.48 to 3.51 Å]", "B": "3 S (1 at 1.78, 1 at 1.81 and 1 at 1.82 Å)", "As": "3 S (1 at 2.28 and 2 at 2.32 Å) [distorted AsS₃ trigonal pyramid]", "S1": "1 B at 1.78 Å and 1 Pb at 2.70 Å (B–S–Pb 95°)", "S2": "1 As at 2.28 Å and 2 Pb at 2.80 and 2.87 Å", "S3 and S4": "1 B at 1.81 to 1.82 Å, 1 As at 2.32 Å (B–S–As 98 to 99°) and 1 Pb at 3.25 to 3.32 Å"}, "shortest_distances_of_other_pairs_Å": {"Pb–B": 3.36, "Pb–As": 3.72}, "lowest_mixture_of_other_formulas": [{"formula": "Pb2B2S5", "space_group": "P4_12_12", "share_of_atoms": 0.643, "formation_energy_eV_per_atom": -0.617, "structure_is_from": "the Materials Project"}, {"formula": "As2S3", "space_group": "P2_1/c", "share_of_atoms": 0.357, "formation_energy_eV_per_atom": -0.172, "structure_is_from": "the Materials Project"}], "energy_above_that_mixture_meV_per_atom": 12}, "structure": {"cell": {"a": 5.969, "b": 6.092, "c": 9.191, "beta": 108.73}, "sites": [["Pb", "2a", 0.2395, 0, 0.43], ["B", "2a", 0.3194, 0.4489, 0.8078], ["As", "2a", 0.2056, 0.9509, 0.8253], ["S", "2a", 0.056, 0.4448, 0.8598], ["S", "2a", 0.083, 0.4475, 0.4084], ["S", "2a", 0.4705, 0.2002, 0.7826], ["S", "2a", 0.4712, 0.6982, 0.7861]], "relaxed_in": "r²SCAN+rVV10", "before_relaxation": {"source": "a guess, made by putting other elements into another crystal's structure, and relaxing or resizing it with learned potentials", "space_group": "P2_1", "cell": {"a": 6.235, "b": 6.147, "c": 9.594, "beta": 108.4}, "sites": [["Pb", "2a", 0.2229, 0, 0.4308], ["B", "2a", 0.3107, 0.4434, 0.8022], ["As", "2a", 0.2079, 0.9443, 0.8172], ["S", "2a", 0.0525, 0.4395, 0.8461], ["S", "2a", 0.0715, 0.4402, 0.4066], ["S", "2a", 0.455, 0.1968, 0.776], ["S", "2a", 0.4597, 0.6899, 0.783]]}}, "notes_on_the_results": {"notes": ["Through its 5 S, Pb shares an edge with 1 As, and corners with 2 Pb (Pb–S–Pb 110°), 3 B and 2 As. Through its 3 S, B shares corners with 3 Pb and 2 As. Through its 3 S, As shares an edge with 1 Pb, and corners with 2 Pb and 2 B.", "The strongest bonds, judged by their lengths, form chains, and the shortest contact between those is Pb–S at 3.25 Å.", "The formation energy is relative to fcc Pb, α-rhombohedral B, grey As and orthorhombic S₈.", "No moments survive from a start with parallel spins.", "The band gap is indirect, from a point near k = (0.38, 0.23, −0.03) to a point near k = (0.13, 0, −0.15). The least direct gap lies at a point near k = (0.42, 0.27, 0). Here k is in the reciprocal axes of the conventional cell."]}, "run_times": {"relaxation_and_ground_state": ["The learned potential PET-MAD, first guess at the structure, which DFT may not use (14 atoms): 10 s on 4 vCPUs (Intel Xeon).", "r²SCAN+rVV10 single point, 2 runs (14 atoms, 24 k-points): 15 s and 23 s (spin-polarised) on 4 vCPUs (Intel Xeon).", "r²SCAN+rVV10 relaxation, 2 runs (14 atoms): 21 s (144 k-points, 2 steps) and 30 s (24 k-points, 10 steps) on 16 vCPUs (Intel Xeon).", "r²SCAN+rVV10 single point with band energies, 3 runs (14 atoms, 30 k-points): from 8 s (bands at 46 k-points) to 10 s (bands at 101 k-points) on 16 vCPUs, summing to 26 s.", "r²SCAN+rVV10+SOC single point with band energies, 2 runs (14 atoms, 24 k-points): 13 s (bands at 16 k-points) and 13 s (with a search for the band edges over many further k-points) on 16 vCPUs (Intel Xeon).", "Together these used 31 vCPU-minutes."]}}